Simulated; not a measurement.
{"formula": "HfO2", "space_group": "P2_1/c", "property": "an insulator's quasiparticle gap, with spin–orbit coupling", "method": {"name": "G₀W₀ with spin–orbit coupling, starting from the crystal as relaxed in r²SCAN", "program": "dft", "run_in": "G₀W₀ with spin–orbit coupling", "as_run": ["G₀W₀ from r²SCAN, by the DFT code, on the structure that r²SCAN relaxed in the DFT code, with the screening's full dependence on frequency and without phonons. Each band edge is then moved as spin–orbit coupling moves it in r²SCAN."], "by_quantity": ["band gap, least direct gap: G₀W₀ from r²SCAN, plus r²SCAN's shift by spin–orbit coupling"], "in_general": "One step of many-body perturbation theory corrects the band edges, usually r²SCAN's. With elements beyond Ni, each then moves as spin–orbit coupling moves it in r²SCAN. Excitons and phonons are left out. On 23 heavy-atom crystals it missed measured gaps by 0.2 eV on average and 0.9 at worst, mostly too wide. Beyond those, CsF's was 0.8 too narrow. Copper's filled d levels make gaps about 1 eV too narrow, probably partly because our basis is incomplete. The DFT code calculates the quasiparticle levels, and r²SCAN's with and without the coupling. Our own scripts extrapolate the first in plane waves and k-points, interpolate them onto the crystal's denser bands, and add the coupling's effect.", "caveats": ["No parameter was fitted to measurement, but r²SCAN is G₀W₀'s usual start here because it came nearest to measured gaps in tests, which may have included this crystal."]}, "notes": ["G₀W₀ from r²SCAN, by the DFT code, on the structure that r²SCAN relaxed in the DFT code, with the screening's full dependence on frequency and without phonons. Each band edge is then moved as spin–orbit coupling moves it in r²SCAN."], "caution": "Some of these results are doubtful; see the notes after them.", "values": {"band_gap_by_G₀W₀_plus_r²SCAN's_shift_by_spin–orbit_coupling_in_eV": 6.19, "least_direct_gap_by_G₀W₀_plus_r²SCAN's_shift_by_spin–orbit_coupling_in_eV": 6.26, "excess_of_the_least_direct_gap_over_the_band_gap_by_G₀W₀_plus_r²SCAN's_shift_by_spin–orbit_coupling_in_eV": 0.07}, "structure": {"cell": {"a": 5.114, "b": 5.181, "c": 5.296, "beta": 99.49}, "sites": [["Hf", "4e", 0.2238, 0.0419, 0.2919], ["O", "4e", 0.0521, 0.7424, 0.5214], ["O", "4e", 0.4302, 0.1665, 0.6558]], "relaxed_in": "r²SCAN", "starting_structure": "a measured one from the Crystallography Open Database"}, "notes_on_the_results": {"notes": ["Band gap in G₀W₀, with spin–orbit coupling: 6.19 eV, indirect, from Γ to the zone-boundary point k = (0.5, 0, 0). The least direct gap is 6.26 eV, at a point near k = (0.45, 0, 0.13). Here k is in the reciprocal axes of the conventional cell. Without the coupling the band gap is 6.19 eV. The steps and the error that follow are of that gap.", "In r²SCAN, G₀W₀'s two edge states lie 4.59 eV apart. With bare exact exchange in place of r²SCAN's exchange and correlation they would lie 14.7 eV apart, so screening takes back 8.5 eV. The quasiparticles' weights Z are 0.78 at the top and 0.83 at the bottom.", "Convergence: 54 k-points, with the screening and the empty bands cut off at 100 eV, give an unconverged 5.81 eV. Extrapolating the mesh, from 27 and 54 points, changes that by 0.00 eV. Extrapolating the basis, by runs with harder PAW files and cutoffs of up to 260 eV on a coarser mesh, and by a remainder that is fitted to higher cutoffs in small cells, changes it by +0.39 eV. An edge lies between the mesh's points, where the correction is interpolated. The numerical error is about ±0.10 eV, mostly from the basis."], "on_the_method": {"caveats": ["An edge lies between the mesh's points, where the correction is interpolated. The numerical error is about ±0.10 eV, mostly from the basis."], "uncertainty_of_the_calculation": {"band gap": "0.1 eV"}}}, "run_times": {"this_calculation": ["G₀W₀@r²SCAN quasiparticle energies with their ground state, 5 runs (12 atoms): from 44 s (4 k-points, 390 bands, 100 eV screening cutoff) to 15 min (4 k-points, 1,394 bands, 260 eV screening cutoff) on 4 vCPUs (Intel Xeon), summing to 28 min.", "G₀W₀@r²SCAN quasiparticle energies with their ground state (12 atoms, 54 k-points, 390 bands, 100 eV screening cutoff): 10 min on 16 vCPUs (Intel Xeon).", "r²SCAN single point with band energies, 2 runs (12 atoms, 72 k-points): 9 s (bands at 1 k-point) and 11 s (bands at 18 k-points) on 4 vCPUs (Intel Xeon).", "r²SCAN+SOC single point with band energies (12 atoms, 72 k-points, with a search for the band edges over many further k-points): 1.9 min on 16 vCPUs (AMD EPYC).", "Together these used 5.2 vCPU-hours."]}}